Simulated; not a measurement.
{"material": "Fm-3m Ir₂P(100) on Fm-3m HoTe(100)", "family": "joints between two conductors", "design": {"substrate": "HoTe", "film": "Ir2P", "fit": 1}, "method": "One abrupt interface between two stoichiometric slabs in vacuum, at 0 K, with the film strained to the substrate. Indices are on the axes of each space group's standard setting. Each crystal was relaxed beforehand in r²SCAN+rVV10 in VASP. The learned potential PET-MAD ranked its faces and endings, and with D3 chose the arrangement, and but for magnetic metals and some other magnets set the film's thinning and inner displacements and each slab's far face, which DFT holds as they are. r²SCAN+rVV10 in our DFT code (PAW, 480 eV, dipole correction) relaxed up to 6 Å on each side of the interface, and the same atoms of each slab alone, for up to three pairs of endings. The values are those of the pair with the highest work of separation less the cost of its two cuts, which is the potential's less what the bare slabs gain in DFT.", "check_against_measurements": {"summary": "The works were compared with published values for 30 pairs. The 6 pairs of solid elements, whose values rest on estimated surface energies, were 0.27 J/m² off (root mean square), but the 24 of a metal on a carbide, nitride or boride, mostly measured as liquid drops and then raised by 28% (the median by which the solid metals' calculated surface energies exceed their liquids' measured surface tensions), were 1.3 J/m² too high on average, and their differences hardly beat predicting none (1.15 against 1.26 J/m²). The work functions of 41 faces, nearly all of elements, were 0.31 eV off, and 0.11 eV too low on average. Works between other compounds, and the distance, are unchecked. About a fifth of the library was added after this comparison: most of its magnets, ordered alloys and semimetals, every crystal of over 24 atoms, and those with Pr, Nd or a noble gas.", "properties": {"work of separation": {"bar": "missed, with an error in a change of 1.18 J/m², against a bar of 0.45 and 1.44 for predicting no change", "least_change_taken_as_resolved": "1.45 J/m²"}, "contact potential": {"bar": "missed, with an error in a change of 0.41 eV, against a bar of 0.30 and 0.82 for predicting no change", "least_change_taken_as_resolved": "0.45 eV"}}}, "known_limit": "Where our DFT code holds a lanthanide's 4f shell in the core, it uses pslibrary's PAW files with an added f projector. That projector was set by agreement with VASP, so a repeat in VASP isn't wholly independent.", "warnings": ["The 4f electrons of Ho are held in the core, as for a trivalent atom, by pslibrary's PAW files with an added f projector that was set by agreement with VASP.", "Nothing tests how far the two crystals would react in time, or whether this interface could be grown. Other faces, endings or oxygen contents can give very different values."], "caution": "Some of these results are doubtful; see the notes after them.", "substrate": {"formula": "HoTe", "space_group": "Fm-3m", "lattice_lengths_A": [6.089, 6.089, 6.089], "face": "(100)", "cells_in_the_ending": 1, "outer_planes_before_relaxing": "HoTe, HoTe at 3.0 Å", "on_the_relaxed_bare_face": "each element's outermost atom lies at a depth of 0.0 Å for Te and 0.7 Å for Ho", "bare_work_function_eV": 3.34}, "film": {"formula": "Ir2P", "space_group": "Fm-3m", "lattice_lengths_A": [5.531, 5.531, 5.531], "face": "(100)", "cells_in_the_ending": 1, "outer_planes_before_relaxing": "Ir₂, P at 1.4 Å, Ir₂ at 2.8 Å", "on_the_relaxed_bare_face": "each element's outermost atom lies at a depth of 0.0 Å for Ir and 1.3 Å for P", "note": "The lattice lengths are the unstrained crystal's, and the bare levels the strained film's.", "bare_work_function_eV": 5.16}, "fit": "5 cells of Ir₂P(100) on 4 of HoTe(100), with [031] along [011], in 74.1 Å² and 107 atoms; the film is strained by −1.5% and −1.5% in the plane and +0.6% along its normal", "values": {"work_of_separation_J_per_m2": 3.04, "shortest_distance_across_A": 2.63, "contact_potential_eV": 1.82}, "standard_errors": {}, "definitions": {"work_of_separation_J_per_m2": "The energy to part the interface into two relaxed slabs, with the film still strained.", "shortest_distance_across_A": "The shortest distance between an atom of the substrate and one of the film.", "contact_potential_eV": "The film's work function less the substrate's, on the bare faces that join."}, "search": ["the learned potential PET-MAD, with D3's dispersion, relaxed 32 placings of 2 pairs of endings, and has a work of separation of 2.78 J/m² for this one", "HoTe ends, before relaxing and in one cell of its face, in HoTe, HoTe at 3.0 Å", "Ir₂P ends, before relaxing and in one cell of its face, in Ir₂, P at 1.4 Å, Ir₂ at 2.8 Å", "the potential has no spin, and was given Y in place of Ho"], "other_endings": ["in the same DFT with Ir₂P ending in P, Ir₂ at 1.4 Å, P at 2.8 Å, which ranks 1.09 J/m² behind: contact potential +1.61 eV and work of separation 1.94 J/m², with a bare work function of 4.94 eV for Ir₂P and P–Ho nearest across (its joined cell's furthest atom, of Ho, moved 1.92 Å; less sure, for a rearranged joined cell and a slab that may have changed form)"], "bonding": "shortest distance across 2.63 Å (Ir–Te, the film's atom first); contacts within 1.17 times their covalent radii and 0.7 Å of both atoms' shortest: Ir–Te 10.8 per nm² at 2.63–3.01 Å, Ir–Ho 21.6 per nm² at 2.69–3.31 Å", "structure": {"cell_A": [[8.611, 0.0, 0.0], [0.0, 8.611, 0.0], [0.0, 0.0, 38.4]], "symbols": "Ho Te Ho Te Ho Te Ho Te Ho Te Ho Te Ho Te Ho Te Ho Te Ho Te Ho Te Ho Te Ho Te Ho Te Ho Te Ho Te P Ir Ir P Ir Ir P Ir Ir P Ir Ir P Ir Ir P Ir Ir P Ir Ir P Ir Ir P Ir Ir P Ir Ir P Ir Ir P Ir Ir P Ir Ir P Ir Ir P Ir Ir P Ir Ir P Ir Ir P Ir Ir P Ir Ir P Ir Ir P Ir Ir P Ir Ir P Ir Ir P Ir Ir P Ir Ir", "substrate_atoms": 32, "positions_from_the_learned_potential_A": [[2.16, 2.12, 7.68], [0.01, 8.58, 7.0], [0.01, 8.57, 10.1], [2.16, 2.12, 10.64], [2.17, 2.09, 13.71], [8.61, 8.6, 13.47], [0.39, 0.32, 16.86], [2.48, 2.45, 16.61], [2.16, 6.43, 7.68], [0.01, 4.27, 7.0], [0.01, 4.27, 10.1], [2.16, 6.42, 10.64], [2.17, 6.47, 13.78], [0.03, 4.27, 13.48], [8.2, 3.95, 16.88], [1.83, 6.1, 16.69], [6.47, 2.12, 7.68], [4.31, 8.58, 7.0], [4.31, 8.57, 10.1], [6.47, 2.12, 10.64], [6.47, 2.17, 13.72], [4.34, 8.58, 13.43], [3.95, 8.26, 16.71], [6.12, 1.83, 16.61], [6.47, 6.43, 7.68], [4.31, 4.27, 7.0], [4.31, 4.27, 10.1], [6.47, 6.42, 10.64], [6.46, 6.41, 13.77], [4.3, 4.3, 13.43], [4.64, 4.64, 16.7], [6.77, 6.79, 16.69], [8.61, 6.45, 31.4], [6.89, 5.59, 30.12], [0.86, 4.73, 30.12], [2.58, 5.6, 28.74], [0.86, 4.73, 27.34], [1.72, 7.32, 27.34], [8.61, 6.46, 25.96], [1.72, 7.32, 24.57], [0.86, 4.73, 24.57], [2.59, 5.6, 23.18], [0.86, 4.73, 21.83], [6.89, 5.6, 21.78], [8.61, 6.45, 20.38], [1.71, 7.34, 19.0], [1.01, 4.78, 19.11], [1.72, 3.01, 31.4], [0.0, 2.15, 30.12], [2.58, 1.29, 30.12], [4.31, 2.15, 28.74], [2.58, 1.29, 27.34], [3.44, 3.87, 27.34], [1.72, 3.01, 25.96], [3.44, 3.87, 24.57], [2.58, 1.29, 24.57], [4.31, 2.15, 23.18], [2.58, 1.28, 21.78], [0.0, 2.15, 21.87], [1.68, 2.99, 20.45], [3.45, 3.8, 19.11], [2.57, 1.3, 19.0], [5.17, 4.73, 31.4], [3.45, 3.87, 30.12], [6.03, 3.01, 30.12], [7.75, 3.87, 28.74], [6.03, 3.01, 27.34], [6.89, 5.59, 27.34], [5.17, 4.73, 25.96], [6.89, 5.6, 24.57], [6.03, 3.01, 24.57], [7.73, 3.89, 23.2], [6.03, 3.02, 21.79], [3.45, 3.87, 21.82], [5.18, 4.73, 20.35], [6.89, 5.57, 19.01], [6.05, 2.99, 19.0], [6.89, 1.29, 31.4], [5.17, 0.43, 30.12], [7.75, 8.18, 30.12], [0.86, 0.43, 28.74], [7.75, 8.18, 27.34], [0.0, 2.15, 27.34], [6.89, 1.29, 25.96], [8.61, 2.15, 24.57], [7.75, 8.18, 24.57], [0.88, 0.41, 23.2], [7.76, 8.18, 21.83], [5.16, 0.43, 21.82], [6.94, 1.32, 20.45], [0.0, 2.14, 19.09], [7.6, 8.13, 19.12], [3.44, 8.17, 31.4], [1.72, 7.31, 30.12], [4.31, 6.45, 30.12], [6.03, 7.32, 28.74], [4.31, 6.46, 27.34], [5.17, 0.43, 27.34], [3.44, 8.18, 25.96], [5.17, 0.43, 24.57], [4.3, 6.46, 24.57], [6.02, 7.31, 23.18], [4.31, 6.46, 21.8], [1.72, 7.32, 21.78], [3.43, 8.18, 20.35], [5.16, 0.49, 19.11], [4.3, 6.45, 19.04]], "relaxed_positions_A": [[2.16, 2.12, 7.68], [0.01, 8.58, 7.0], [0.01, 8.57, 10.1], [2.16, 2.12, 10.64], [2.16, 2.09, 13.63], [8.6, 8.6, 13.45], [0.4, 0.3, 16.9], [2.46, 2.45, 16.53], [2.16, 6.43, 7.68], [0.01, 4.27, 7.0], [0.01, 4.27, 10.1], [2.16, 6.42, 10.64], [2.15, 6.47, 13.67], [0.02, 4.26, 13.45], [8.21, 3.97, 16.91], [1.86, 6.11, 16.59], [6.47, 2.12, 7.68], [4.31, 8.58, 7.0], [4.31, 8.57, 10.1], [6.47, 2.12, 10.64], [6.46, 2.17, 13.64], [4.33, 8.57, 13.45], [3.98, 8.28, 16.71], [6.15, 1.82, 16.54], [6.47, 6.43, 7.68], [4.31, 4.27, 7.0], [4.31, 4.27, 10.1], [6.47, 6.42, 10.64], [6.47, 6.4, 13.67], [4.29, 4.3, 13.45], [4.63, 4.6, 16.71], [6.75, 6.77, 16.59], [8.61, 6.45, 31.37], [6.89, 5.59, 30.08], [0.87, 4.73, 30.08], [2.59, 5.59, 28.7], [0.87, 4.73, 27.3], [1.73, 7.31, 27.3], [8.61, 6.45, 25.93], [1.73, 7.31, 24.54], [0.86, 4.73, 24.54], [2.59, 5.59, 23.14], [0.86, 4.72, 21.79], [6.9, 5.59, 21.72], [8.61, 6.45, 20.34], [1.73, 7.31, 18.93], [1.01, 4.78, 19.05], [1.73, 3.0, 31.37], [0.01, 2.14, 30.08], [2.59, 1.28, 30.08], [4.31, 2.15, 28.7], [2.59, 1.28, 27.3], [3.45, 3.87, 27.3], [1.73, 3.01, 25.93], [3.45, 3.87, 24.54], [2.59, 1.28, 24.54], [4.31, 2.15, 23.13], [2.58, 1.28, 21.72], [0.0, 2.15, 21.82], [1.68, 2.98, 20.39], [3.46, 3.78, 19.04], [2.57, 1.28, 18.89], [5.17, 4.73, 31.37], [3.45, 3.86, 30.08], [6.03, 3.0, 30.08], [7.76, 3.87, 28.7], [6.03, 3.01, 27.3], [6.89, 5.59, 27.3], [5.17, 4.73, 25.93], [6.89, 5.59, 24.54], [6.03, 3.01, 24.54], [7.73, 3.88, 23.15], [6.03, 3.01, 21.72], [3.45, 3.87, 21.77], [5.18, 4.72, 20.31], [6.88, 5.58, 18.93], [6.05, 3.0, 18.89], [6.89, 1.28, 31.37], [5.17, 0.42, 30.08], [7.76, 8.17, 30.08], [0.87, 0.42, 28.7], [7.75, 8.17, 27.3], [0.0, 2.14, 27.3], [6.89, 1.28, 25.93], [8.61, 2.15, 24.54], [7.75, 8.17, 24.54], [0.89, 0.41, 23.15], [7.76, 8.18, 21.79], [5.17, 0.42, 21.77], [6.94, 1.31, 20.39], [0.01, 2.14, 19.03], [7.6, 8.12, 19.06], [3.45, 8.17, 31.37], [1.73, 7.31, 30.08], [4.31, 6.45, 30.08], [6.03, 7.31, 28.7], [4.31, 6.45, 27.3], [5.17, 0.42, 27.3], [3.45, 8.17, 25.93], [5.17, 0.42, 24.54], [4.31, 6.45, 24.54], [6.03, 7.31, 23.14], [4.31, 6.45, 21.75], [1.72, 7.31, 21.72], [3.44, 8.18, 20.31], [5.16, 0.5, 19.04], [4.31, 6.45, 18.98]], "largest_force_eV_per_A": 0.045}, "notes_on_the_results": {"warnings": ["In the joined cell, through much of the slab of HoTe, some distances between neighbours have changed by about 0.3 Å beyond any strain, so it may no longer have the structure that is named."]}, "run_times": ["structure search with the learned potential PET-MAD and D3 (107 atoms): 186 s on 16 vCPUs (AMD EPYC).", "r²SCAN+rVV10 relaxation of a slab in our DFT code, 5 runs (32 to 107 atoms): 28 to 240 s each on 16 vCPUs (AMD EPYC).", "r²SCAN+rVV10 single point of a slab in our DFT code, 5 runs (32 to 107 atoms): 23 to 396 s each on 16 vCPUs (AMD EPYC, Intel Xeon)."]}